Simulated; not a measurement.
{"formula": "Rb6Si10O23", "space_group": "Amm2", "property": "band gap under pressure", "method": {"name": "r²SCAN, from cells of slightly less and more volume with the shape and atoms relaxed, at 0 K", "program": "dft", "known_error": "In our tests of r²SCAN on nine mostly stiff crystals without moments, the gap's dE/d ln V was on average 1.0 eV from the measured one and its dE/dP 7 meV per GPa, though a soft crystal's error per GPa can be many times that."}, "notes": ["The remaining notes are on the crystal's structure and ground state.", "The gap in r²SCAN is typically 20 to 30% too narrow, by our tests."], "caution": "Some of these results are doubtful; see the notes after them.", "values": {"gap_slope_with_pressure_meV_per_GPa": null, "gap_slope_with_log_volume_eV": null, "least_direct_gap_slope_with_log_volume_eV": null, "hydrostatic_bulk_modulus_GPa": null}, "structure": {"cell": {"a": 8.122, "b": 16.454, "c": 9.348}, "sites": [["Rb", "2a", 0, 0, 0.0034], ["Rb", "2b", 0.5, 0, 0], ["Rb", "4d", 0, 0.121, 0.6343], ["Rb", "4e", 0.5, 0.1195, 0.6353], ["Si", "4c", 0.2001, 0, 0.3566], ["Si", "8f", 0.1898, 0.204, 0.9429], ["Si", "8f", 0.3117, 0.1697, 0.238], ["O", "2a", 0, 0, 0.3388], ["O", "4c", 0.2589, 0, 0.5161], ["O", "4d", 0, 0.2304, 0.9049], ["O", "4e", 0.5, 0.1743, 0.1809], ["O", "8f", 0.1993, 0.2138, 0.119], ["O", "8f", 0.2434, 0.1196, 0.8805], ["O", "8f", 0.2625, 0.0758, 0.2554], ["O", "8f", 0.2981, 0.2165, 0.3891]], "relaxed_in": "r²SCAN", "starting_structure": "a calculated one from the Materials Project"}, "ground_state": {"method": "r²SCAN", "program": "dft", "energy_above_hull_meV_per_atom": 7, "band_gap_eV": 5.02, "magnetic_order": "none"}, "notes_on_the_results": {"notes": ["Under pressure the cell has a strain that costs next to nothing, so no slope is given.", "A small strain leads to a lower energy, so the structure may be unstable, and these results are for it with its symmetry kept.", "The remaining notes are on the crystal's structure and ground state.", "Another structure of this formula, a measured one (COD 1528018) in space group Amm2 too but with its atoms arranged differently, lies 6 meV per atom below the crystal."]}, "run_times": {"this_property": ["r²SCAN relaxation in a fixed cell, 4 runs (39 atoms, 72 k-points): from 53 s (4 steps) to 1.8 min (6 steps) on 16 vCPUs, summing to 5.5 min."]}}